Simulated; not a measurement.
{"formula": "Sc4InC2Bi", "space_group": "P-6m2", "property": "plasma frequency and Fermi velocity", "method": {"name": "r²SCAN", "program": "The DFT code and BoltzTraP2 26.3.1", "known_error": "In our tests on 28 metals, its plasma frequencies missed the measured ones by 13% in the median and were mostly too high, most of all in the magnets Fe and FeSn, at 1.7 and 2.6 times the measured."}, "notes": ["BoltzTraP2 interpolated the bands from 700 irreducible k-points. The sums over the Fermi surface are at 300 K, without spin–orbit coupling. The plasma frequency is Drude's, unscreened. All electrons are taken to have one mean free path λ, which isn't calculated. Correlations that make electrons heavier are left out."], "structure": {"cell": {"a": 3.401, "c": 14.926}, "sites": [["Sc", "2g", 0, 0, 0.3308], ["Sc", "2h", "1/3", "2/3", 0.1699], ["In", "1a", 0, 0, 0], ["C", "2i", "2/3", "1/3", 0.2544], ["Bi", "1d", "1/3", "2/3", 0.5]], "relaxed_in": "r²SCAN", "starting_structure": "a calculated one from the Open Quantum Materials Database"}, "values": {"plasma_frequency_eV": 4.13, "rms_fermi_velocity_1e5_m_per_s": 5.54, "resistivity_times_mean_free_path_1e-16_ohm_m2": 21.5, "lowest_plasma_frequency_eV": 0.46, "highest_plasma_frequency_eV": 5.05, "resistivity_times_mean_free_path_along_best_axis_1e-16_ohm_m2": 14.6, "resistivity_times_mean_free_path_along_worst_axis_1e-16_ohm_m2": 417}, "ground_state": {"method": "r²SCAN", "program": "dft", "energy_above_hull_meV_per_atom": 1, "magnetic_order": "none"}, "notes_on_the_results": {"notes": ["The plasma frequency is 5.05 eV in the ab plane and 0.46 along c, with a root mean square of 4.13. On their own k-mesh, these sums have 0.40 states per eV and atom at the Fermi level.", "The resistivity times λ is 14.6 × 10⁻¹⁶ Ω m² in the ab plane and 417 along c, with a harmonic mean of 21.5."]}, "run_times": {"this_property": ["r²SCAN single point with band energies, 2 runs (8 atoms, 432 k-points): 22 s (bands at 72 k-points) and 25 s (bands at 120 k-points) on 4 vCPUs (AMD EPYC).", "r²SCAN single point with band energies, 5 runs (8 atoms, 432 k-points): from 13 s (bands at 300 k-points) to 19 s (bands at 700 k-points) on 16 vCPUs (AMD EPYC), summing to 82 s.", "BoltzTraP2, band interpolation and Boltzmann transport, 4 runs (8 atoms, 5 bands): from 7 s (72 irreducible k-points) to 15 s (700 irreducible k-points) on 4 vCPUs (AMD EPYC), summing to 41 s.", "Together these used 28 vCPU-minutes."]}}